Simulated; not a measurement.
{"formula": "HfAgZn", "space_group": "P-6m2", "property": "orbital make-up of the electronic states", "method": {"name": "r²SCAN, with Löwdin's projections of the states", "program": "our DFT code", "known_error": "In our tests on 61 crystals, our DFT code and VASP agreed within 0.05 eV on a centre and 1 point on a share nine times in ten, but another choice of orbitals often changes a share by 10 to 60% of itself, and typically moves a centre by 0.1 eV, or by 0.3 for an early metal's d and 0.7 for a metal's p."}, "notes": ["Our DFT code projects the states on free atoms' orbitals, made orthogonal by Löwdin's method, and our own script averages over energy, so counts and shares are approximate.", "A shell's centre is the mean energy of the middle 80% of its filled states, over all its element's atoms, and its marks are the means around their 10% and 90% points. Its count includes its share of the bonds, so a formally empty shell has one too.", "In our tests against measurement (in arXiv:1505.05245 and arXiv:2007.11150), r²SCAN put the d states of Zn and Cd 1.6 to 3.2 eV too high.", "Energies are from the Fermi level, and states are counted down to −12 eV, or −17 for Hf 5d and Zn 3d. A shell may have gaps between its marks, so its centre is a mean and needn't be a level. Weight in a distant band can pull a mark far out, and the centre too.", "Densities of states are of both spins, and are converged to about 5%, except beside narrow peaks and in dips. Those at the Fermi level are averaged over about 0.1 eV, so beside a steep edge they take in its tail.", "The rest of the states lies in shells that aren't named, such as most elements' outer s, or in no orbital, as between the atoms. Most metals' empty p shells aren't projected on, so their neighbours' counts and shares take in part of that weight.", "These states are calculated without spin–orbit coupling, which would split Hf 5d."], "structure": {"cell": {"a": 4.553, "c": 2.912}, "sites": [["Hf", "1a", 0, 0, 0], ["Ag", "1d", "1/3", "2/3", 0.5], ["Zn", "1f", "2/3", "1/3", 0.5]], "relaxed_in": "r²SCAN", "starting_structure": "a calculated one from the Alexandria database"}, "values": {"filled_shells": {"Hf 5d": {"electrons_per_atom": 3.4, "centre_eV": -2.11, "lower_mark_eV": -6.1, "upper_mark_eV": -0.3}, "Ag 4d": {"electrons_per_atom": 9.7, "centre_eV": -5.51, "lower_mark_eV": -6.6, "upper_mark_eV": -4.4}, "Zn 3d": {"electrons_per_atom": 9.9, "centre_eV": -7.48, "lower_mark_eV": -7.7, "upper_mark_eV": -6.8}}, "states_at_the_fermi_level_per_eV_per_atom": 0.53, "mean_states_per_eV_per_atom_in_ranges_from_the_fermi_level": {"−1.5 to 0 eV": 0.59, "−0.3 to 0 eV": 0.63, "0 to 0.3 eV": 0.53, "0 to 1.5 eV": 0.54}, "shares_at_the_fermi_level_percent": {"Hf 5d": 63, "Ag 4d": 4, "Zn 3d": 1, "the rest": 32}, "states_at_the_fermi_level_per_eV_per_atom_of_its_element": {"Hf 5d": 1.01, "Ag 4d": 0.071, "Zn 3d": 0.014}}, "ground_state": {"method": "r²SCAN", "program": "our DFT code", "energy_above_hull_meV_per_atom": 91, "magnetic_order": "none"}, "notes_on_the_results": {"notes": ["Within 1.5 eV of the Fermi level the density of states, per eV and atom and averaged over about 0.1 eV, is highest (0.78) at −1.25 eV. It stays above half of that from −2.03 to +0.78 eV, which reaches beyond those 1.5 eV. Within 1.5 eV of the Fermi level it is lowest (0.32) at +0.90 eV."]}, "run_times": {"this_property": ["Our DFT code, r²SCAN single point with density of states (3 atoms, 972 k-points, 6,358-point k-mesh for the density of states): 47 s on 4 vCPUs (Intel Xeon)."]}}